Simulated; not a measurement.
{"formula": "SbO2", "space_group": "Pna2_1", "property": "Seebeck coefficient against doping and temperature", "of": {"carriers": "holes"}, "method": {"name": "Boltzmann equation at a constant relaxation time, on HSE06's bands with spin–orbit coupling, as our own script fitted them to its levels and r²SCAN's", "program": "The DFT code and BoltzTraP2 26.3.1", "known_error": "In our only tests with gaps over 1 eV in r²SCAN, on three oxides and TiCoSb, whose gaps reach 2.2 eV, it fell short of all 14 measured coefficients, typically by a third. Our checks add no k-points between the lines that a note describes, so a value can occasionally be off by several times what they show, above all where many bands cross near an edge, as in a supercell."}, "notes": ["Each mass is that of one parabolic band with as many holes and the same conductivity or Seebeck coefficient.", "The values without an axis are for grains of all orientations side by side.", "While one sign of carrier conducts, the coefficient depends on how the relaxation time changes with energy, and not on its length. The second set of values has scattering in proportion to the density of states, which in doped crystals missed measurements by more, nearly always falling short, and sometimes had the wrong sign.", "Doping only moves the Fermi level in the static crystal's bands, which is crude at 10²¹ per cm³. Phonon drag and polarons are left out, and whether the crystal can be so doped or so heated isn't calculated.", "The remaining notes are on the crystal's structure and ground state.", "The gap in r²SCAN is typically 20 to 30% too narrow, by our tests."], "caution": "Some of these results are doubtful; see the notes after them.", "values": {"net_doping_per_cm3": [1e+18, 1e+19, 1e+20, 1e+21], "seebeck_coefficient_microvolt_per_K": {"300 K": [621, 424, 234, 93], "600 K": [723, 525, 329, 148], "900 K": [768, 569, 372, 179]}, "seebeck_coefficient_with_scattering_by_density_of_states_microvolt_per_K": {"300 K": [553, 356, 168, 45], "600 K": [654, 456, 262, 98], "900 K": [715, 517, 320, 140]}, "seebeck_coefficient_by_axis_microvolt_per_K": {"a": {"300 K": [634, 436, 247, 103], "600 K": [737, 539, 343, 159], "900 K": [780, 581, 383, 189]}, "b": {"300 K": [606, 408, 220, 84], "600 K": [702, 504, 308, 126], "900 K": [742, 544, 346, 150]}, "c": {"300 K": [597, 399, 206, 44], "600 K": [678, 480, 284, 105], "900 K": [733, 534, 337, 153]}}, "conductivity_over_relaxation_time_1e18_per_ohm_m_s": {"300 K": [0.011, 0.11, 1.1, 8.9], "600 K": [0.009, 0.09, 0.89, 7.8], "900 K": [0.0075, 0.075, 0.74, 6.8]}, "conductivity_over_relaxation_time_by_axis_1e18_per_ohm_m_s": {"a": {"300 K": [0.02, 0.2, 2.0, 18], "600 K": [0.018, 0.18, 1.8, 17], "900 K": [0.016, 0.16, 1.6, 15]}, "b": {"300 K": [0.008, 0.08, 0.75, 5.4], "600 K": [0.0057, 0.057, 0.55, 4.5], "900 K": [0.0042, 0.042, 0.42, 3.5]}, "c": {"300 K": [0.0054, 0.054, 0.51, 2.8], "600 K": [0.0033, 0.033, 0.31, 2.1], "900 K": [0.0023, 0.023, 0.22, 1.7]}}, "fermi_level_below_the_valence_band_top_eV": {"300 K": [-0.12, -0.06, 0.01, 0.11], "600 K": [-0.31, -0.19, -0.06, 0.08], "900 K": [-0.52, -0.34, -0.16, 0.05]}, "conductivity_mass_in_electron_masses": {"300 K": [2.5, 2.5, 2.6, 3.2], "600 K": [3.1, 3.1, 3.2, 3.6], "900 K": [3.7, 3.7, 3.8, 4.2]}, "seebeck_mass_in_electron_masses": {"300 K": [2.7, 2.7, 2.8, 3.3], "600 K": [3.0, 3.0, 3.0, 3.0], "900 K": [2.8, 2.8, 2.8, 2.7]}, "highest_power_factor_over_relaxation_time_1e10_W_per_m_K2_s": {"300 K": 7.9, "600 K": 17, "900 K": 22}, "doping_at_that_power_factor_per_cm3": {"300 K": 7e+20, "600 K": 8e+20, "900 K": 1e+21}, "seebeck_coefficient_at_that_power_factor_microvolt_per_K": {"300 K": 114, "600 K": 162, "900 K": 179}, "gap_of_these_bands_eV": 3.28}, "structure": {"cell": {"a": 5.458, "b": 4.839, "c": 11.852}, "sites": [["Sb", "4a", 0.0228, 0.0378, 0], ["Sb", "4a", 0.1303, 0.5011, 0.2485], ["O", "4a", 0.0772, 0.8011, 0.8051], ["O", "4a", 0.1502, 0.6658, 0.4064], ["O", "4a", 0.1537, 0.2976, 0.6925], ["O", "4a", 0.1811, 0.34, 0.0942]], "relaxed_in": "r²SCAN", "starting_structure": "a measured one from the Crystallography Open Database"}, "ground_state": {"method": "r²SCAN", "program": "dft", "energy_above_hull_meV_per_atom": 0, "magnetic_order": "none"}, "notes_on_the_results": {"notes": ["The bands are r²SCAN's, corrected by a fit to HSE06's own levels at 38 k-points. Near the edges the fit misses a point that is left out of it by about 2 meV, on average.", "The bands have a gap of 3.28 eV, against a gap of 2.62 eV in r²SCAN with spin–orbit coupling.", "Within 0.3 eV of their top, the valence bands have maxima at Γ (one valley) and at the zone-boundary point k = (0, 0, 0.5) (one valley, in one spin–orbit branch, 0.06 eV lower). Here k is in the reciprocal axes of the conventional cell. Valleys with a barrier of under 15 meV between them count as one. Where the coupling parts the spins, a valley that is named for a point may lie beside it. Where two bands cross, the interpolation can make the crossing look like a valley.", "The sums count the calculated bands' states within 1.2 eV of the band edges, with BoltzTraP2's limit on the Fermi function's argument (fd._FD_XMAX) set to 60. For the second set, our script finds the mean squared velocity at each energy in bins of 0.005 meV, on up to eight randomly shifted k-meshes.", "BoltzTraP2 interpolated the bands from 405 k-points that symmetry leaves distinct, and misses further points near the edges by about 1 meV. The crystal's lattice planes lie up to 11.9 Å apart, so each k-point near a band edge was put on a line of 16 across the zone, at right angles to those planes. As a check, the sums were repeated with lines of half as many, and with a Fourier series that is smoother from one line to the next, each time with other random shifts. That changes the given tables of Seebeck coefficients and conductivities by 4% or less, with a coefficient's size taken as at least 86 μV/K and at most 500.", "The highest power factor is sought among the dopings of 10¹⁷ to 10²¹ per cm³ that give the coefficient the carriers' own sign, and leave the Fermi level within 0.5 eV of the gap. At 900 K it is still rising at one of those limits."]}, "run_times": {"this_property": ["r²SCAN+SOC single point with band energies, 4 runs (24 atoms, 32 k-points): from 24 s (bands at 8 k-points) to 73 s (bands at 51 k-points) on 16 vCPUs (AMD EPYC), summing to 3.3 min.", "Gaussian-process model of a hybrid's correction to the bands, 3 runs: 1 s each on 4 vCPUs (AMD EPYC), summing to 3 s.", "HSE06+SOC single point with band energies, 5 runs (24 atoms, 18 k-points, bands at 6 k-points, light settings): 87 s to 2.6 min each on 32 vCPUs (AMD EPYC), summing to 11 min.", "r²SCAN+SOC single point with band energies, 4 runs (24 atoms, 32 k-points): from 2.1 min (bands at 74 k-points) to 7.2 min (bands at 75 k-points) on 16 vCPUs (Intel Xeon), summing to 17 min.", "BoltzTraP2, band interpolation and Boltzmann transport, 3 runs (24 atoms, 16 bands): from 32 s (219 irreducible k-points) to 42 s (405 irreducible k-points) on 4 vCPUs (AMD EPYC), summing to 1.9 min.", "BoltzTraP2, band interpolation and search for valleys (24 atoms, 16 bands, 114 irreducible k-points): 5 s on 4 vCPUs (AMD EPYC).", "Together these used 12 vCPU-hours."]}}